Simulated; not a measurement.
{"material": "monolayer BiOI on Ta(100)", "family": "contacts to monolayer semiconductors", "design": {"channel": "BiOI", "contact": "Ta", "face": "(100)"}, "system": "monolayer BiOI on Ta(100)", "channel": "BiOI", "contact": "Ta", "contact_structure": "bcc", "contact_face": "(100)", "method": "One unstrained sheet on a slab of the contact, relaxed in r²SCAN+rVV10 by our DFT code, with 0.1 eV of Gaussian smearing, from a structure that the learned potential PET-MAD had chosen and relaxed. The Fermi level and the electrostatic potential are from r²SCAN+rVV10 single points in our DFT code. The work of separation is from r²SCAN+rVV10 single points on the whole and its two parts, in our DFT code. The free sheet's HSE06 band edges, from our DFT code, with spin–orbit shifts from HSE06 runs with and without the coupling in our DFT code, are placed by the electrostatic potential at the sheet's innermost atoms. The values are the cells' weighted mean. The check against measurements used spin–orbit shifts from r²SCAN+rVV10 in VASP, and wasn't repeated with the shifts that are used here.", "check_against_measurements": {"summary": "Against published spectra of 18 monolayers on clean conductors (such as those of Bruix et al.), hole barriers were 0.20 eV off (root mean square, and 0.64 at worst), and the change from one channel to another 0.13 eV off, while three monolayer transistors' electron barriers (Xing et al. and Liu et al.) were 0.16 to 0.63 eV under the calculated ones. The change from one contact to another is much less sure: in those spectra it was 0.23 eV off, no better than predicting no change (0.20), and in devices, mostly of thicker flakes that were calculated as one sheet, it was 0.34 eV off against 0.42, a gain that rests on one laboratory's series, with only 5 of 14 large calculated changes measured at half their size or more. One more measured contact gave no result, as its relaxation didn't settle. A later comparison, with one spectrum each of MoSSe, WSSe, PtTe₂, phosphorene, arsenene and PbI₂ (such as that of Sakano et al.), was worse: their hole barriers were 0.38 eV off (0.73 for phosphorene), and a change of channel 0.41 eV, against 0.73 for predicting none. Beyond those, only the dichalcogenides of Mo and W, PtSe₂, InSe and GaSe were compared. The other properties, the metallic compounds and most of the other contacts weren't.", "properties": {"electron barrier": {"bar": "missed, with an error of 0.23 eV in a change of contact in spectra, against 0.20 for predicting no change, though it met the bar in devices and, over all the spectra, for a change of channel", "least_change_taken_as_resolved": "0.45 eV"}, "hole barrier": {"bar": "missed, with an error of 0.23 eV in a change of contact in spectra, against 0.20 for predicting no change, though it met the bar in devices and, over all the spectra, for a change of channel", "least_change_taken_as_resolved": "0.45 eV"}}, "failed": {"a barrier's change between two contacts, against spectra": "an error in a change of 0.23 eV, against a bar of 0.40 and 0.20 for predicting no change, though it beat that against devices"}}, "limits": "This is an ideal, clean and static contact to an undoped sheet, unlike a metal that is evaporated straight onto one. The free sheet's edges are moved rigidly, which leaves out the contact's screening of the gap and the mixing of their states. Barriers read from transistors can be far lower. Only pure Fe, Co and Ni have spin, and no charge density wave is looked for, though a contact's free top layer can relax into one. The sheet can shift one thin slab's work function by up to about 0.3 eV.", "caution": "Some of these results are doubtful; see the notes after them.", "definitions": "The electron barrier is the sheet's conduction edge less the Fermi level, and the hole barrier the Fermi level less its valence edge. The spacing is between the two facing planes of atoms. The work of separation parts the two without letting either relax.", "free_sheet": {"structure": "matlockite type", "lattice_A": [3.984, 3.984], "ionisation_energy_eV": 6.767, "electron_affinity_eV": 4.824}, "values": {"electron_barrier_eV": -0.282, "hole_barrier_eV": 2.225, "work_function_of_slab_underside_eV": 3.862, "vacuum_level_change_on_adding_sheet_eV": 0.737, "rigid_work_of_separation_J_per_m2": 1.635, "spacing_between_outer_planes_A": 2.568}, "cells": [{"contact_thickness": "5 planes", "contact_strains": [0.0059, 0.0059], "area_A2": 142.88, "weight": 0.5, "values": {"electron_barrier_eV": 0.21, "hole_barrier_eV": 1.733, "work_function_of_slab_underside_eV": 3.855, "vacuum_level_change_on_adding_sheet_eV": 1.218, "rigid_work_of_separation_J_per_m2": 2.22, "spacing_between_outer_planes_A": 2.529}, "largest_force_eV_per_A": 0.031, "structure_from_learned_potential": {"cell_A": [[11.953, 0.0, 0.0], [0.0, 11.953, 0.0], [0.0, 0.0, 29.291]], "symbols": ["Bi", "I", "Bi", "O", "O", "I", "Bi", "I", "Bi", "O", "O", "I", "Bi", "I", "Bi", "O", "O", "I", "Bi", "I", "Bi", "O", "O", "I", "Bi", "I", "Bi", "O", "O", "I", "Bi", "I", "Bi", "O", "O", "I", "Bi", "I", "Bi", "O", "O", "I", "Bi", "I", "Bi", "O", "O", "I", "Bi", "I", "Bi", "O", "O", "I", "Ta", "Ta", "Ta", "Ta", "Ta", "Ta", "Ta", "Ta", "Ta", "Ta", "Ta", "Ta", "Ta", "Ta", "Ta", "Ta", "Ta", "Ta", "Ta", "Ta", "Ta", "Ta", "Ta", "Ta", "Ta", "Ta", "Ta", "Ta", "Ta", "Ta", "Ta", "Ta", "Ta", "Ta", "Ta", "Ta", "Ta", "Ta", "Ta", "Ta", "Ta", "Ta", "Ta", "Ta", "Ta", "Ta", "Ta", "Ta", "Ta", "Ta", "Ta", "Ta", "Ta", "Ta", "Ta", "Ta", "Ta", "Ta", "Ta", "Ta", "Ta", "Ta", "Ta", "Ta", "Ta"], "positions_A": [[8.087, 3.252, 20.424], [10.093, 5.238, 22.288], [10.084, 5.242, 18.002], [8.097, 5.229, 19.156], [10.085, 3.246, 19.166], [8.069, 3.155, 15.847], [8.09, 7.229, 20.424], [10.088, 9.22, 22.278], [10.081, 9.228, 18.001], [8.082, 9.216, 19.157], [10.094, 7.222, 19.156], [8.156, 7.168, 15.996], [8.083, 11.223, 20.425], [10.077, 13.201, 22.287], [10.086, 13.214, 18.0], [8.074, 13.206, 19.153], [10.076, 11.226, 19.154], [8.033, 11.158, 16.002], [12.081, 3.254, 20.424], [14.073, 5.249, 22.289], [14.066, 5.236, 17.996], [12.096, 5.243, 19.153], [14.072, 3.259, 19.159], [12.126, 3.334, 15.851], [12.084, 7.237, 20.424], [14.068, 9.231, 22.287], [14.068, 9.225, 18.0], [12.086, 9.233, 19.157], [14.08, 7.235, 19.153], [12.142, 7.287, 15.996], [12.076, 11.23, 20.424], [14.058, 13.21, 22.29], [14.075, 13.208, 17.997], [12.074, 13.22, 19.155], [14.066, 11.234, 19.15], [12.02, 11.273, 16.001], [16.061, 3.252, 20.42], [18.065, 5.23, 22.29], [18.048, 5.245, 17.996], [16.073, 5.238, 19.162], [18.051, 3.234, 19.161], [16.077, 3.231, 15.45], [16.06, 7.231, 20.424], [18.06, 9.212, 22.288], [18.048, 9.228, 18.002], [16.061, 9.224, 19.169], [18.056, 7.213, 19.152], [16.163, 7.181, 15.847], [16.058, 11.226, 20.425], [18.049, 13.192, 22.291], [18.056, 13.217, 17.997], [16.049, 13.212, 19.163], [18.042, 11.212, 19.153], [15.97, 11.24, 15.85], [0.932, 7.411, 13.188], [2.797, 10.092, 13.21], [-0.047, 0.014, 13.186], [1.865, 2.79, 13.264], [3.709, 5.493, 13.261], [5.478, 8.311, 13.215], [7.343, 10.985, 13.187], [4.567, 0.953, 13.264], [6.408, 3.646, 13.263], [8.328, 6.43, 13.187], [10.113, 9.194, 13.198], [9.224, 1.884, 13.212], [11.006, 4.558, 13.21], [0.452, 9.676, 11.793], [2.299, 0.464, 11.837], [11.497, 2.318, 11.765], [1.379, 5.058, 11.84], [3.236, 7.813, 11.763], [5.038, 10.584, 11.766], [6.892, 1.382, 11.838], [4.135, 3.22, 11.726], [5.974, 5.978, 11.842], [7.818, 8.717, 11.791], [9.633, 11.491, 11.795], [8.726, 4.123, 11.764], [10.594, 6.904, 11.791], [0.0, 0.0, 10.093], [1.839, 2.758, 10.093], [11.034, 4.598, 10.093], [0.92, 7.356, 10.093], [2.758, 10.114, 10.093], [4.598, 0.92, 10.093], [6.436, 3.678, 10.093], [3.678, 5.517, 10.093], [5.517, 8.275, 10.093], [7.356, 11.034, 10.093], [9.195, 1.839, 10.093], [8.275, 6.436, 10.093], [10.114, 9.195, 10.093], [11.494, 2.299, 8.418], [1.379, 5.057, 8.418], [10.574, 6.896, 8.418], [0.46, 9.655, 8.418], [2.299, 0.46, 8.418], [4.138, 3.218, 8.418], [5.977, 5.977, 8.418], [3.218, 7.816, 8.418], [5.057, 10.574, 8.418], [6.896, 1.379, 8.418], [8.735, 4.138, 8.418], [7.816, 8.735, 8.418], [9.655, 11.494, 8.418], [11.034, 4.598, 7.0], [0.92, 7.356, 7.0], [10.114, 9.195, 7.0], [0.0, 0.0, 7.0], [1.839, 2.758, 7.0], [3.678, 5.517, 7.0], [5.517, 8.275, 7.0], [2.758, 10.114, 7.0], [4.598, 0.92, 7.0], [6.436, 3.678, 7.0], [8.275, 6.436, 7.0], [7.356, 11.034, 7.0], [9.195, 1.839, 7.0]]}, "structure_after_dft": {"cell_A": [[11.953, 0.0, 0.0], [0.0, 11.953, 0.0], [0.0, 0.0, 29.291]], "symbols": ["Bi", "I", "Bi", "O", "O", "I", "Bi", "I", "Bi", "O", "O", "I", "Bi", "I", "Bi", "O", "O", "I", "Bi", "I", "Bi", "O", "O", "I", "Bi", "I", "Bi", "O", "O", "I", "Bi", "I", "Bi", "O", "O", "I", "Bi", "I", "Bi", "O", "O", "I", "Bi", "I", "Bi", "O", "O", "I", "Bi", "I", "Bi", "O", "O", "I", "Ta", "Ta", "Ta", "Ta", "Ta", "Ta", "Ta", "Ta", "Ta", "Ta", "Ta", "Ta", "Ta", "Ta", "Ta", "Ta", "Ta", "Ta", "Ta", "Ta", "Ta", "Ta", "Ta", "Ta", "Ta", "Ta", "Ta", "Ta", "Ta", "Ta", "Ta", "Ta", "Ta", "Ta", "Ta", "Ta", "Ta", "Ta", "Ta", "Ta", "Ta", "Ta", "Ta", "Ta", "Ta", "Ta", "Ta", "Ta", "Ta", "Ta", "Ta", "Ta", "Ta", "Ta", "Ta", "Ta", "Ta", "Ta", "Ta", "Ta", "Ta", "Ta", "Ta", "Ta", "Ta"], "positions_A": [[8.084, 3.088, 20.75], [10.058, 5.128, 22.649], [10.053, 5.038, 18.339], [8.258, 5.027, 19.524], [10.052, 3.032, 19.365], [8.057, 2.916, 15.679], [7.978, 6.974, 20.593], [10.041, 9.051, 22.35], [10.041, 9.044, 18.212], [8.091, 9.026, 19.28], [10.068, 7.095, 19.284], [8.134, 6.921, 15.906], [7.979, 11.086, 20.616], [10.048, 12.939, 22.547], [10.036, 13.022, 18.306], [8.156, 13.056, 19.436], [10.031, 11.021, 19.3], [7.958, 10.891, 15.893], [12.002, 3.099, 20.78], [14.009, 5.094, 22.554], [14.356, 4.496, 17.724], [11.848, 5.025, 19.56], [13.985, 2.972, 19.786], [12.046, 3.235, 15.556], [12.095, 6.987, 20.612], [14.049, 9.05, 22.49], [14.0, 9.034, 18.276], [11.993, 9.065, 19.291], [14.025, 7.208, 19.428], [12.088, 7.201, 15.851], [12.1, 11.061, 20.643], [14.003, 12.916, 22.566], [14.086, 13.403, 18.186], [11.936, 13.058, 19.421], [14.035, 10.884, 19.451], [11.932, 11.18, 15.876], [16.026, 3.099, 20.868], [18.057, 5.089, 22.552], [17.34, 4.606, 17.656], [16.024, 4.898, 19.519], [18.078, 2.951, 19.772], [16.07, 3.261, 14.68], [16.023, 6.978, 20.545], [17.983, 9.031, 22.48], [18.038, 9.02, 18.262], [16.023, 9.037, 19.299], [18.008, 7.177, 19.424], [16.068, 7.443, 15.533], [16.035, 10.985, 20.594], [18.052, 12.904, 22.571], [17.877, 13.516, 18.134], [16.01, 13.141, 19.297], [18.009, 10.883, 19.415], [15.909, 11.486, 15.785], [0.939, 7.385, 13.119], [2.826, 10.105, 13.158], [-0.04, 0.025, 13.119], [1.691, 2.755, 13.08], [3.681, 5.677, 13.084], [5.486, 8.263, 13.103], [7.34, 10.986, 13.115], [4.57, 0.778, 13.126], [6.586, 3.648, 13.117], [8.304, 6.429, 13.114], [10.122, 9.194, 13.086], [9.183, 1.882, 13.126], [11.033, 4.565, 13.103], [0.463, 9.672, 11.657], [2.285, 0.447, 11.67], [11.463, 2.294, 11.58], [1.374, 5.073, 11.659], [3.214, 7.85, 11.572], [5.06, 10.551, 11.608], [6.895, 1.359, 11.669], [4.14, 3.216, 11.647], [5.994, 5.973, 11.661], [7.835, 8.724, 11.64], [9.643, 11.484, 11.651], [8.758, 4.144, 11.598], [10.59, 6.912, 11.641], [0.0, 0.0, 9.965], [1.839, 2.758, 9.965], [11.034, 4.598, 9.965], [0.92, 7.356, 9.965], [2.758, 10.114, 9.965], [4.598, 0.92, 9.965], [6.436, 3.678, 9.965], [3.678, 5.517, 9.965], [5.517, 8.275, 9.965], [7.356, 11.034, 9.965], [9.195, 1.839, 9.965], [8.275, 6.436, 9.965], [10.114, 9.195, 9.965], [11.494, 2.299, 8.304], [1.379, 5.057, 8.304], [10.574, 6.896, 8.304], [0.46, 9.655, 8.304], [2.299, 0.46, 8.304], [4.138, 3.218, 8.304], [5.977, 5.977, 8.304], [3.218, 7.816, 8.304], [5.057, 10.574, 8.304], [6.896, 1.379, 8.304], [8.735, 4.138, 8.304], [7.816, 8.735, 8.304], [9.655, 11.494, 8.304], [11.034, 4.598, 6.894], [0.92, 7.356, 6.894], [10.114, 9.195, 6.894], [0.0, 0.0, 6.894], [1.839, 2.758, 6.894], [3.678, 5.517, 6.894], [5.517, 8.275, 6.894], [2.758, 10.114, 6.894], [4.598, 0.92, 6.894], [6.436, 3.678, 6.894], [8.275, 6.436, 6.894], [7.356, 11.034, 6.894], [9.195, 1.839, 6.894]]}}, {"contact_thickness": "6 planes", "contact_strains": [0.0059, 0.0059], "area_A2": 142.88, "weight": 0.5, "values": {"electron_barrier_eV": -0.774, "hole_barrier_eV": 2.717, "work_function_of_slab_underside_eV": 3.87, "vacuum_level_change_on_adding_sheet_eV": 0.257, "rigid_work_of_separation_J_per_m2": 1.049, "spacing_between_outer_planes_A": 2.607}, "largest_force_eV_per_A": 0.027, "structure_from_learned_potential": {"cell_A": [[11.953, 0.0, 0.0], [0.0, 11.953, 0.0], [0.0, 0.0, 30.968]], "symbols": ["Bi", "I", "Bi", "O", "O", "I", "Bi", "I", "Bi", "O", "O", "I", "Bi", "I", "Bi", "O", "O", "I", "Bi", "I", "Bi", "O", "O", "I", "Bi", "I", "Bi", "O", "O", "I", "Bi", "I", "Bi", "O", "O", "I", "Bi", "I", "Bi", "O", "O", "I", "Bi", "I", "Bi", "O", "O", "I", "Bi", "I", "Bi", "O", "O", "I", "Ta", "Ta", "Ta", "Ta", "Ta", "Ta", "Ta", "Ta", "Ta", "Ta", "Ta", "Ta", "Ta", "Ta", "Ta", "Ta", "Ta", "Ta", "Ta", "Ta", "Ta", "Ta", "Ta", "Ta", "Ta", "Ta", "Ta", "Ta", "Ta", "Ta", "Ta", "Ta", "Ta", "Ta", "Ta", "Ta", "Ta", "Ta", "Ta", "Ta", "Ta", "Ta", "Ta", "Ta", "Ta", "Ta", "Ta", "Ta", "Ta", "Ta", "Ta", "Ta", "Ta", "Ta", "Ta", "Ta", "Ta", "Ta", "Ta", "Ta", "Ta", "Ta", "Ta", "Ta", "Ta", "Ta", "Ta", "Ta", "Ta", "Ta", "Ta", "Ta", "Ta", "Ta", "Ta", "Ta", "Ta", "Ta"], "positions_A": [[0.434, 1.681, 22.101], [2.434, 3.658, 23.964], [2.423, 3.678, 19.679], [0.435, 3.674, 20.846], [2.429, 1.662, 20.828], [0.535, 1.65, 17.52], [0.433, 5.676, 22.101], [2.425, 7.639, 23.968], [2.43, 7.667, 19.674], [0.423, 7.66, 20.84], [2.416, 5.663, 20.83], [0.347, 5.711, 17.522], [0.435, 9.654, 22.099], [2.441, 11.63, 23.968], [2.42, 11.649, 19.674], [0.447, 11.639, 20.84], [2.425, 9.636, 20.838], [0.442, 9.657, 17.105], [4.417, 1.678, 22.102], [6.415, 3.668, 23.956], [6.41, 3.675, 19.678], [4.41, 3.665, 20.835], [6.421, 1.67, 20.834], [4.483, 1.622, 17.679], [4.411, 5.672, 22.102], [6.406, 7.648, 23.964], [6.413, 7.662, 19.677], [4.402, 7.655, 20.829], [6.405, 5.674, 20.832], [4.363, 5.608, 17.682], [4.414, 9.654, 22.101], [6.422, 11.639, 23.964], [6.41, 11.643, 19.68], [4.422, 11.631, 20.832], [6.412, 9.648, 20.843], [4.392, 9.562, 17.52], [8.412, 1.686, 22.1], [10.395, 3.676, 23.965], [10.397, 3.675, 19.677], [8.416, 3.681, 20.834], [10.408, 1.683, 20.829], [8.469, 1.735, 17.677], [8.405, 5.679, 22.1], [10.386, 7.657, 23.968], [10.403, 7.657, 19.672], [8.402, 7.668, 20.832], [10.395, 5.684, 20.826], [8.348, 5.72, 17.678], [8.409, 9.655, 22.1], [10.402, 11.648, 23.968], [10.393, 11.638, 19.672], [8.424, 11.644, 20.829], [10.4, 9.661, 20.836], [8.452, 9.739, 17.521], [0.888, 7.388, 14.932], [2.73, 10.079, 14.932], [0.034, -0.025, 14.93], [1.796, 2.785, 14.884], [3.666, 5.468, 14.858], [5.537, 8.32, 14.882], [7.336, 10.99, 14.882], [4.648, 0.914, 14.858], [6.436, 3.677, 14.872], [8.228, 6.445, 14.86], [10.138, 9.23, 14.932], [9.203, 1.893, 14.86], [11.073, 4.58, 14.88], [0.458, 9.656, 13.381], [2.296, 0.458, 13.498], [11.508, 2.299, 13.423], [1.361, 5.062, 13.425], [3.212, 7.818, 13.494], [5.052, 10.561, 13.425], [6.914, 1.386, 13.453], [4.14, 3.201, 13.453], [5.957, 5.973, 13.455], [7.816, 8.751, 13.423], [9.657, 11.496, 13.497], [8.727, 4.157, 13.453], [10.574, 6.903, 13.496], [0.0, 0.0, 11.8], [1.839, 2.758, 11.8], [11.034, 4.598, 11.8], [0.92, 7.356, 11.8], [2.758, 10.114, 11.8], [4.598, 0.92, 11.8], [6.436, 3.678, 11.8], [3.678, 5.517, 11.8], [5.517, 8.275, 11.8], [7.356, 11.034, 11.8], [9.195, 1.839, 11.8], [8.275, 6.436, 11.8], [10.114, 9.195, 11.8], [11.494, 2.299, 10.074], [1.379, 5.057, 10.074], [10.574, 6.896, 10.074], [0.46, 9.655, 10.074], [2.299, 0.46, 10.074], [4.138, 3.218, 10.074], [5.977, 5.977, 10.074], [3.218, 7.816, 10.074], [5.057, 10.574, 10.074], [6.896, 1.379, 10.074], [8.735, 4.138, 10.074], [7.816, 8.735, 10.074], [9.655, 11.494, 10.074], [11.034, 4.598, 8.427], [0.92, 7.356, 8.427], [10.114, 9.195, 8.427], [0.0, 0.0, 8.427], [1.839, 2.758, 8.427], [3.678, 5.517, 8.427], [5.517, 8.275, 8.427], [2.758, 10.114, 8.427], [4.598, 0.92, 8.427], [6.436, 3.678, 8.427], [8.275, 6.436, 8.427], [7.356, 11.034, 8.427], [9.195, 1.839, 8.427], [10.574, 6.896, 7.0], [0.46, 9.655, 7.0], [9.655, 11.494, 7.0], [11.494, 2.299, 7.0], [1.379, 5.057, 7.0], [3.218, 7.816, 7.0], [5.057, 10.574, 7.0], [2.299, 0.46, 7.0], [4.138, 3.218, 7.0], [5.977, 5.977, 7.0], [7.816, 8.735, 7.0], [6.896, 1.379, 7.0], [8.735, 4.138, 7.0]]}, "structure_after_dft": {"cell_A": [[11.953, 0.0, 0.0], [0.0, 11.953, 0.0], [0.0, 0.0, 30.968]], "symbols": ["Bi", "I", "Bi", "O", "O", "I", "Bi", "I", "Bi", "O", "O", "I", "Bi", "I", "Bi", "O", "O", "I", "Bi", "I", "Bi", "O", "O", "I", "Bi", "I", "Bi", "O", "O", "I", "Bi", "I", "Bi", "O", "O", "I", "Bi", "I", "Bi", "O", "O", "I", "Bi", "I", "Bi", "O", "O", "I", "Bi", "I", "Bi", "O", "O", "I", "Ta", "Ta", "Ta", "Ta", "Ta", "Ta", "Ta", "Ta", "Ta", "Ta", "Ta", "Ta", "Ta", "Ta", "Ta", "Ta", "Ta", "Ta", "Ta", "Ta", "Ta", "Ta", "Ta", "Ta", "Ta", "Ta", "Ta", "Ta", "Ta", "Ta", "Ta", "Ta", "Ta", "Ta", "Ta", "Ta", "Ta", "Ta", "Ta", "Ta", "Ta", "Ta", "Ta", "Ta", "Ta", "Ta", "Ta", "Ta", "Ta", "Ta", "Ta", "Ta", "Ta", "Ta", "Ta", "Ta", "Ta", "Ta", "Ta", "Ta", "Ta", "Ta", "Ta", "Ta", "Ta", "Ta", "Ta", "Ta", "Ta", "Ta", "Ta", "Ta", "Ta", "Ta", "Ta", "Ta", "Ta", "Ta"], "positions_A": [[0.438, 1.684, 22.068], [2.452, 3.668, 23.912], [2.435, 3.687, 19.65], [0.442, 3.676, 20.804], [2.422, 1.66, 20.792], [0.512, 1.624, 17.496], [0.444, 5.669, 22.068], [2.429, 7.648, 23.92], [2.42, 7.711, 19.62], [0.424, 7.663, 20.845], [2.412, 5.671, 20.804], [0.377, 5.733, 17.499], [0.442, 9.654, 22.111], [2.447, 11.64, 23.92], [2.384, 11.631, 19.619], [0.46, 11.643, 20.845], [2.432, 9.636, 20.845], [0.453, 9.656, 16.837], [4.408, 1.658, 22.064], [6.418, 3.676, 23.869], [6.418, 3.676, 19.684], [4.407, 3.666, 20.807], [6.43, 1.664, 20.806], [4.465, 1.637, 17.68], [4.401, 5.687, 22.065], [6.41, 7.642, 23.912], [6.429, 7.66, 19.649], [4.403, 7.674, 20.793], [6.408, 5.688, 20.807], [4.381, 5.63, 17.683], [4.427, 9.656, 22.068], [6.426, 11.664, 23.912], [6.409, 11.646, 19.647], [4.424, 11.623, 20.804], [6.418, 9.654, 20.804], [4.37, 9.585, 17.499], [8.437, 1.665, 22.063], [10.384, 3.684, 23.912], [10.402, 3.666, 19.648], [8.431, 3.687, 20.806], [10.426, 1.682, 20.804], [8.459, 1.722, 17.678], [8.43, 5.694, 22.064], [10.389, 7.666, 23.92], [10.454, 7.677, 19.619], [8.413, 7.684, 20.804], [10.416, 5.692, 20.792], [8.373, 5.715, 17.681], [8.411, 9.65, 22.068], [10.408, 11.658, 23.92], [10.419, 11.594, 19.618], [8.435, 11.633, 20.792], [10.405, 9.671, 20.845], [8.478, 9.719, 17.496], [0.894, 7.332, 14.923], [2.779, 10.09, 14.923], [0.023, 0.023, 14.922], [1.802, 2.749, 14.896], [3.666, 5.492, 14.884], [5.507, 8.312, 14.897], [7.362, 10.998, 14.896], [4.623, 0.908, 14.884], [6.436, 3.677, 14.867], [8.25, 6.448, 14.884], [10.088, 9.217, 14.923], [9.206, 1.865, 14.884], [11.069, 4.604, 14.896], [0.459, 9.654, 13.411], [2.31, 0.456, 13.449], [11.491, 2.305, 13.416], [1.381, 5.05, 13.417], [3.214, 7.804, 13.45], [5.063, 10.576, 13.416], [6.905, 1.379, 13.436], [4.137, 3.209, 13.436], [5.967, 5.977, 13.437], [7.808, 8.733, 13.416], [9.657, 11.505, 13.45], [8.735, 4.147, 13.436], [10.562, 6.899, 13.449], [0.0, 0.0, 11.816], [1.839, 2.758, 11.816], [11.034, 4.598, 11.816], [0.92, 7.356, 11.816], [2.758, 10.114, 11.816], [4.598, 0.92, 11.816], [6.436, 3.678, 11.816], [3.678, 5.517, 11.816], [5.517, 8.275, 11.816], [7.356, 11.034, 11.816], [9.195, 1.839, 11.816], [8.275, 6.436, 11.816], [10.114, 9.195, 11.816], [11.494, 2.299, 10.101], [1.379, 5.057, 10.101], [10.574, 6.896, 10.101], [0.46, 9.655, 10.101], [2.299, 0.46, 10.101], [4.138, 3.218, 10.101], [5.977, 5.977, 10.101], [3.218, 7.816, 10.101], [5.057, 10.574, 10.101], [6.896, 1.379, 10.101], [8.735, 4.138, 10.101], [7.816, 8.735, 10.101], [9.655, 11.494, 10.101], [11.034, 4.598, 8.48], [0.92, 7.356, 8.48], [10.114, 9.195, 8.48], [0.0, 0.0, 8.48], [1.839, 2.758, 8.48], [3.678, 5.517, 8.48], [5.517, 8.275, 8.48], [2.758, 10.114, 8.48], [4.598, 0.92, 8.48], [6.436, 3.678, 8.48], [8.275, 6.436, 8.48], [7.356, 11.034, 8.48], [9.195, 1.839, 8.48], [10.574, 6.896, 7.055], [0.46, 9.655, 7.055], [9.655, 11.494, 7.055], [11.494, 2.299, 7.055], [1.379, 5.057, 7.055], [3.218, 7.816, 7.055], [5.057, 10.574, 7.055], [2.299, 0.46, 7.055], [4.138, 3.218, 7.055], [5.977, 5.977, 7.055], [7.816, 8.735, 7.055], [6.896, 1.379, 7.055], [8.735, 4.138, 7.055]]}}], "notes_on_the_results": {"notes": ["the two cells' works of separation differ by a factor of over 1.5, so they are bound in unlike ways, and their mean is neither one's", "in the first cell, the atoms of the sheet's lowest plane lie from 1.57 to 2.79 Å over the contact's top plane, and the barriers are means over places that differ by up to 0.27 eV", "in the second cell, the atoms of the sheet's lowest plane lie from 1.94 to 2.79 Å over the contact's top plane, and the barriers are means over places that differ by up to 0.07 eV", "in the slab's own method the sheet's conduction edge lies at −0.13 eV from the Fermi level, so with 0.1 eV of smearing electrons enter that band and hold the Fermi level there; the electron barrier uses HSE06's edge with its spin–orbit shift, which lies at −0.16 eV from that one", "a negative electron barrier means that there is none, and its size is overstated, by up to 0.16 eV, since in the slab's own method, which has no spin–orbit coupling, that band begins to fill so much later", "a bond in the sheet has changed by over 10%, so the barriers only say where the free sheet's edges would lie"]}, "run_times": ["starting structure from the learned potential PET-MAD, 2 runs (119 to 132 atoms): 73 to 74 s each on 16 vCPUs (AMD EPYC).", "r²SCAN+rVV10 relaxation in our DFT code, 3 runs (119 to 132 atoms): 756 to 2,771 s each on 60 vCPUs (AMD EPYC, Intel Xeon).", "r²SCAN+rVV10 single point in our DFT code, 2 runs (119 to 132 atoms): 273 to 484 s each on 60 vCPUs (AMD EPYC, Intel Xeon).", "r²SCAN+rVV10 single points on the whole and its two parts in our DFT code, 2 runs (119 to 132 atoms): 405 to 413 s each on 60 vCPUs (AMD EPYC).", "HSE06 run on the free sheet of BiOI for its spin–orbit shifts, without the coupling, started from r²SCAN, in our DFT code (6 atoms): 30 s on 16 vCPUs (Intel Xeon).", "HSE06 run on the free sheet of BiOI for its spin–orbit shifts, with the coupling, started from r²SCAN, in our DFT code (6 atoms): 369 s on 16 vCPUs (Intel Xeon)."]}